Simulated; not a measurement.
{"formula": "Sc2Cu3Ga", "space_group": "R-3m", "property": "plasma frequency and Fermi velocity", "method": {"name": "r²SCAN", "program": "The DFT code and BoltzTraP2 26.3.1", "known_error": "In our tests on 28 metals, its plasma frequencies missed the measured ones by 13% in the median and were mostly too high, most of all in the magnets Fe and FeSn, at 1.7 and 2.6 times the measured."}, "notes": ["BoltzTraP2 interpolated the bands from 580 irreducible k-points. The sums over the Fermi surface are at 300 K, without spin–orbit coupling. The plasma frequency is Drude's, unscreened. All electrons are taken to have one mean free path λ, which isn't calculated. Correlations that make electrons heavier are left out."], "values": {"plasma_frequency_eV": 4.49, "rms_fermi_velocity_1e5_m_per_s": 4.57, "resistivity_times_mean_free_path_1e-16_ohm_m2": 11.5, "lowest_plasma_frequency_eV": 4.31, "highest_plasma_frequency_eV": 4.83, "resistivity_times_mean_free_path_along_best_axis_1e-16_ohm_m2": 10.5, "resistivity_times_mean_free_path_along_worst_axis_1e-16_ohm_m2": 12.1}, "structure": {"cell": {"a": 5.082, "c": 12.278}, "sites": [["Sc", "6c", 0, 0, 0.3746], ["Cu", "9d", 0.5, 0, 0.5], ["Ga", "3a", 0, 0, 0]], "relaxed_in": "r²SCAN", "starting_structure": "a calculated one from the Alexandria database"}, "ground_state": {"method": "r²SCAN", "program": "dft", "energy_above_hull_meV_per_atom": 31, "magnetic_order": "none"}, "notes_on_the_results": {"notes": ["The plasma frequency is 4.31 eV in the ab plane and 4.83 along c, with a root mean square of 4.49. On their own k-mesh, these sums have 0.56 states per eV and atom at the Fermi level.", "The resistivity times λ is 12.1 × 10⁻¹⁶ Ω m² in the ab plane and 10.5 along c, with a harmonic mean of 11.5."]}, "run_times": {"this_property": ["r²SCAN single point with band energies, 4 runs (6 atoms, 8×8×8 k-mesh): from 11 s (bands at 85 k-points) to 23 s (bands at 320 k-points) on 4 vCPUs (AMD EPYC), summing to 67 s.", "r²SCAN single point with band energies (6 atoms, 8×8×8 k-mesh, bands at 580 k-points): 9 s on 16 vCPUs (AMD EPYC).", "BoltzTraP2, band interpolation and Boltzmann transport, 3 runs (6 atoms, 6 bands): from 6 s (85 irreducible k-points) to 8 s (580 irreducible k-points) on 4 vCPUs (AMD EPYC), summing to 21 s.", "Together these used 8.3 vCPU-minutes."]}}